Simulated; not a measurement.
{"reaction": "Cu(acac)(PH3) → Cu(acac) + PH3", "what": "Loss of PH3 from (acetylacetonato)(phosphine)copper as a neutral molecule, in the gas", "ligands": {"acac": "acetylacetonato", "PH3": "phosphine"}, "about": "Each species is calculated as one uncharged molecule in vacuum, in its lowest form found, whatever its form in a real solid, liquid or vapour. Molecules are chosen to fill series, and some have never been made.", "series": ["Loss of L from Cu(acac)L as a neutral molecule, in the gas", "Loss of PH3 from Cu(PH3)Z as a neutral molecule, in the gas"], "method": {"program": "The DFT code, in Gaussian basis sets, with all electrons and scalar relativity (X2C).", "structures": "Shapes, conformers and spins were searched with the learned potential OrbMol-v2. The lowest few of each spin were then relaxed in PBE0-D3(BJ), which also gave the harmonic vibrations. That used x2c-TZVPPall on C and H, and the energies' basis on other atoms.", "energies": "Single points on those structures, each with a search for lower electronic states, in x2c-TZVPPall (quadruple zeta from K on) with added diffuse functions, and with no counterpoise correction. Open shells are unrestricted, and so is a singlet where that lowers it. Each species has the spin that is lowest in ωB97M-V, which is the main method. ωB97M(2) is a double hybrid. Its second-order term can fail badly for a partly filled d shell, above all in the first row.", "CCSD(T)": "On restricted Hartree–Fock orbitals, in x2c-TZVPPall, plus MP2's change on going to x2c-QZVPPall with added diffuse functions. Hf to Hg instead have cc-pwCVTZ-PP and cc-pwCVQZ-PP, with core potentials. The valence is correlated, with any shells just under it, and the rest is frozen. It isn't extrapolated to a complete basis.", "thermal_terms": "An ideal gas at 1 bar, of rigid rotors with PBE0-D3(BJ)'s unscaled harmonic vibrations. The entropy of modes under about 100 cm⁻¹ is damped by Grimme's formula. Only one conformer counts, so entropies and free energies of floppy molecules are rough. All the methods share these terms, and the spin–orbit shift.", "charges_and_bond_orders": "Intrinsic charges and spin populations come from the DFT code's own form of intrinsic atomic orbitals, and bond orders are Wiberg–Mayer indices in similar orbitals.", "spin_orbit_coupling": "Only degenerate radicals' first-order lowering is counted, from their PBE0 orbitals, or for a free atom from the DFT code's built-in PBE atom."}, "check_against_measurements": "On 25 measured binding enthalpies of neutral ligands (mostly CO on transition metals, and amines and ethers on group 13), ωB97M-V is off by a mean of 13 kJ/mol (12%), and misses the marks that were set beforehand. Its changes between like molecules are 52% off, and 23 of the 27 clear ones have the right sign. The other methods' mean errors are PBE0-D3(BJ) 14% (a miss), r²SCAN-D4 17% (a miss), ωB97M(2) 27% (a miss), CCSD(T) 9.9% on 18. CCSD(T)'s leaves out 2 cases with a free Cu atom or opposed spins, withheld by a rule made after this check showed that such values can be far off.", "check_of_the_search": "Of 139 random reactions that were searched again, with 2.5 times the effort and other random starts, 0 of 263 species and 2 of 32 saddles came out over 4 kJ/mol lower. The largest fall in a barrier was 41 kJ/mol (13%). The reaction enthalpies moved by a mean of 0.1 kJ/mol (0.04%). That leaves out 1 whose repeat hadn't ended.", "products_less_reactants": {"enthalpy_at_298_K_kJ_per_mol": {"ωB97M-V": 126.6, "PBE0-D3(BJ)": 138.7, "r²SCAN-D4": 161.8, "ωB97M(2)": 147.5, "CCSD(T)": 131.6}, "agreement": "The 5 values agree on its sign. They span 35 kJ/mol, or 28% of ωB97M-V's.", "its_parts_kJ_per_mol": {"ωB97M-V electronic energy": 134.3, "spin–orbit shift": 0.0, "PBE0-D3(BJ) zero-point energy": -8.2, "heating to 298 K": 0.4}, "PBE0-D3(BJ)_entropy_at_298_K_J_per_mol_K": 135, "ωB97M-V_Gibbs_energy_at_1_bar_kJ_per_mol": {"298 K": 86, "500 K": 57, "700 K": 28}, "D3(BJ)_dispersion's_part_of_PBE0's_value_kJ_per_mol": 7.3}, "the_broken_bond_in_PBE0-D3(BJ)": {"ligand": "PH3", "distances_Å": {"Cu–P": 2.109}, "bond_order": 0.53, "relaxed_force_constant_N_per_m": 170, "ligand's_intrinsic_charge_e": 0.1, "ligand's_Bader_charge_e": 0.15, "electronic_energy_to_part_the_unrelaxed_fragments_kJ_per_mol": 165, "their_relaxation_afterwards_kJ_per_mol": {"the rest": -18, "the ligand": -2}}, "ceilings_on_the_rate": {"method": "A rough ceiling, as no path was searched: the equilibrium constant, times the rate at which the two products would rejoin if every collision of hard spheres 5 Å across did so, and at most kT/h. A barrier to rejoining, a change of spin or the need to line up makes the real rate lower, perhaps by powers of ten. It's the forward rate alone, in the high-pressure limit, so a small molecule at a reactor's pressure can be far slower, and a surface far faster. The rates aren't checked against measurements, and an error of 10 kJ/mol changes one 8-fold at 300 °C. The methods share their entropies, whose error can be tenfold too, and isn't in the spread.", "200 °C": {"log10_of_the_rate_per_s": {"ωB97M-V": 3.1, "PBE0-D3(BJ)": 1.8, "r²SCAN-D4": -0.7, "ωB97M(2)": 0.8, "CCSD(T)": 2.6}, "spread_across_methods_in_powers_of_ten": 3.9, "in_ωB97M-V": {"set_by": "the products' parting", "ΔH_kJ_per_mol": 124, "log10_of_the_prefactor_of_exp(−ΔH/RT)_per_s": 16.9}}, "300 °C": {"log10_of_the_rate_per_s": {"ωB97M-V": 5.6, "PBE0-D3(BJ)": 4.5, "r²SCAN-D4": 2.4, "ωB97M(2)": 3.7, "CCSD(T)": 5.1}, "spread_across_methods_in_powers_of_ten": 3.2, "in_ωB97M-V": {"set_by": "the products' parting", "ΔH_kJ_per_mol": 123, "log10_of_the_prefactor_of_exp(−ΔH/RT)_per_s": 16.8}}, "400 °C": {"log10_of_the_rate_per_s": {"ωB97M-V": 7.3, "PBE0-D3(BJ)": 6.4, "r²SCAN-D4": 4.6, "ωB97M(2)": 5.7, "CCSD(T)": 6.9}, "spread_across_methods_in_powers_of_ten": 2.7, "in_ωB97M-V": {"set_by": "the products' parting", "ΔH_kJ_per_mol": 121, "log10_of_the_prefactor_of_exp(−ΔH/RT)_per_s": 16.7}}}, "species": [{"species": "Cu(acac)(PH3)", "name": "(acetylacetonato)(phosphine)copper", "formula": "C5H10CuO2P", "spin": "singlet", "starts_relaxed": {"by the learned potential": 40, "by DFT, until clearly higher": 1}, "in_PBE0-D3(BJ)": {"bonds_to_the_centre": [{"ligand": "acac", "count": 1, "binds": "by 2 of its 2 possible donor atoms", "distances_Å": {"Cu–O": [1.944, 1.946]}, "sum_of_those_bonds'_orders": 0.42, "ligand's_intrinsic_charge_e": -0.77}, {"ligand": "PH3", "count": 1, "distances_Å": {"Cu–P": 2.109}, "bond_order": 0.53, "relaxed_force_constant_N_per_m": 170, "ligand's_intrinsic_charge_e": 0.1}], "angles_degrees": {"O–Cu–O": [96], "O–Cu–P": [132]}, "centre's_charge_e": {"intrinsic": 0.67, "Bader": 0.59}, "dipole_moment_D": 1.87, "highest_filled_level_eV": -5.92, "orbital_gap_eV": 5.24, "zero_point_energy_kJ_per_mol": 366.5, "entropy_at_298_K_J_per_mol_K": 464, "strongest_harmonic_infrared_bands_[cm⁻¹,km/mol]": [[1016, 148], [1451, 202], [1511, 205], [1570, 426], [1654, 577]], "atoms_Å": "Cu 0.000 0.000 0.000; C -2.044 -1.844 -3.186; C -1.546 -1.555 -1.797; O -0.771 -0.563 -1.695; C -1.966 -2.385 -0.749; C -1.601 -2.261 0.598; C -2.156 -3.248 1.587; O -0.834 -1.382 1.084; H -1.189 -2.012 -3.843; H -2.572 -0.966 -3.564; H -2.705 -2.707 -3.225; H -2.634 -3.195 -1.003; H -2.710 -2.708 2.357; H -2.808 -3.986 1.124; H -1.329 -3.757 2.085; P 1.303 1.581 0.498; H 2.418 1.348 1.333; H 1.990 2.323 -0.489; H 0.788 2.687 1.209"}}, {"species": "Cu(acac)", "name": "(acetylacetonato)copper", "formula": "C5H7CuO2", "spin": "singlet", "spins_tried": ["singlet", "triplet"], "starts_relaxed": {"by the learned potential": 30, "by DFT, until clearly higher": 2}, "in_PBE0-D3(BJ)": {"bonds_to_the_centre": [{"ligand": "acac", "count": 1, "binds": "by 2 of its 2 possible donor atoms", "distances_Å": {"Cu–O": [1.877, 1.877]}, "sum_of_those_bonds'_orders": 0.59, "ligand's_intrinsic_charge_e": -0.72}], "angles_degrees": {"O–Cu–O": [115]}, "centre's_charge_e": {"intrinsic": 0.71, "Bader": 0.69}, "dipole_moment_D": 0.89, "highest_filled_level_eV": -5.9, "orbital_gap_eV": 4.65, "zero_point_energy_kJ_per_mol": 295.5, "entropy_at_298_K_J_per_mol_K": 389, "strongest_harmonic_infrared_bands_[cm⁻¹,km/mol]": [[1438, 440], [1470, 78], [1496, 187], [1552, 335], [1607, 384]], "atoms_Å": "Cu 0.000 0.000 0.000; C -3.545 -0.303 1.868; C -2.378 0.107 1.014; O -1.358 -0.647 1.123; C -2.526 1.251 0.203; C -1.638 1.881 -0.692; C -2.121 3.107 -1.413; O -0.445 1.539 -0.979; H -4.401 0.359 1.760; H -3.230 -0.323 2.913; H -3.837 -1.321 1.603; H -3.492 1.729 0.281; H -1.451 3.939 -1.186; H -3.139 3.381 -1.148; H -2.060 2.933 -2.489"}}, {"species": "PH3", "name": "phosphine", "formula": "H3P", "smiles": "P", "spin": "singlet"}], "run_times": ["search over shapes, conformers and spins, with the learned potential OrbMol-v2, 3 runs (4 to 19 atoms): 8 to 90 s each on 4 vCPUs (AMD EPYC).", "PBE0-D3(BJ) relaxations and vibrations, in the DFT code, 2 runs (15 to 19 atoms): 197 to 264 s each on 8 vCPUs (AMD EPYC).", "single points in four functionals, with PBE0's charges and bond orders, in the DFT code, 2 runs (15 to 19 atoms): 149 to 237 s each on 8 vCPUs (AMD EPYC).", "PBE0-D3(BJ) relaxations and vibrations, in the DFT code (4 atoms): 8 s on 4 vCPUs (AMD EPYC).", "single points in four functionals, with PBE0's charges and bond orders, in the DFT code (4 atoms): 8 s on 4 vCPUs (AMD EPYC).", "CCSD(T) in a triple-zeta basis, and MP2 in a quadruple-zeta one, in the DFT code (19 atoms): 714 s on 32 vCPUs (Intel Xeon).", "CCSD(T) in a triple-zeta basis, and MP2 in a quadruple-zeta one, in the DFT code (15 atoms): 225 s on 16 vCPUs (AMD EPYC).", "CCSD(T) in a triple-zeta basis, and MP2 in a quadruple-zeta one, in the DFT code (4 atoms): 4 s on 4 vCPUs (AMD EPYC).", "PBE0-D3(BJ) single points of the two unrelaxed fragments, in the DFT code (15 atoms): 44 s on 4 vCPUs (AMD EPYC)."]}